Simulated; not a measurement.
{"formula": "Ag6MgS4", "space_group": "P4_2/nmc", "property": "Bader charges", "method": {"name": "r²SCAN, with Bader's analysis of the density", "program": "our DFT code", "known_error": "In our tests on over 100 crystals, our DFT code's and VASP's mean charges of an element differed by 0.01 e in the median, and by about 0.3 e at most, in perchlorates, where our DFT code's match a calculation with all the electrons."}, "notes": ["A Bader charge is not an oxidation state: in a salt it's usually smaller, and in an alloy it also counts how the atoms share the space.", "Our own script averages the atoms' charges, and gives any maximum of the density on a bond between two like atoms of a non-metal or metalloid to those atoms.", "The remaining notes are on the crystal's structure and ground state.", "r²SCAN puts Cu's and Ag's filled d levels too high, so such a compound's gap is typically 0.6 to 1.1 eV too narrow, and can close."], "values": {"mean_charges_e": {"Ag": 0.37, "Mg": 1.68, "S": -0.97}, "mean_basin_volumes_Å3": {"Ag": 21.6, "Mg": 6.1, "S": 25.4}}, "structure": {"origin_choice": 2, "cell": {"a": 8.594, "c": 6.424}, "sites": [["Ag", "4d", 0.25, 0.25, 0.1167], ["Ag", "8f", 0.5659, 0.4341, 0.25], ["Mg", "2a", 0.75, 0.25, 0.75], ["S", "8g", 0.25, 0.5184, 0.0386]], "relaxed_in": "r²SCAN", "starting_structure": "a calculated one from the Alexandria database"}, "ground_state": {"method": "r²SCAN", "program": "our DFT code", "energy_above_hull_meV_per_atom": 49, "magnetic_order": "none"}, "run_times": {"this_property": ["Our DFT code, r²SCAN single point with Bader charges (22 atoms, 72 k-points): 37 s on 4 vCPUs (AMD EPYC)."]}}